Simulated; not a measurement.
{"formula": "Sr3Zn4In2", "space_group": "C2/m", "property": "relaxed structure and formation energy", "method": {"name": "r²SCAN", "program": "dft", "known_error": "On alloys and other crystals with few anions or none in our tests, it missed measured formation enthalpies by 0.05 eV per atom and volumes by 1.5% on average. Its competing phases and elements may have used any of our builds. Put on one zero, their energies agreed within 0.13 meV per atom in nine of ten, but about one magnetic run in fifty ended in another state."}, "notes": ["The hull is built from a list of measured and predicted phases of these elements, in the same method. Most of those were relaxed by a learned potential and then loosely by DFT, which in a few left the potential's cell as it was.", "The states at the Fermi level are averaged over about 0.1 eV.", "A label such as Sr1 counts that element's sites, in the structure's order.", "The formation energy is relative to fcc Sr (ferromagnetic in r²SCAN, unlike the real metal; the moments lower that metal by about 8 meV per Sr atom), hcp Zn and tetragonal In.", "Our list of phases has no other structure of this formula, so none was compared."], "values": {"formation_energy_eV_per_atom": -0.365, "energy_above_hull_meV_per_atom": 28, "cohesive_energy_eV_per_atom": 2.15, "band_gap_eV": 0.0, "states_at_fermi_level_per_eV_per_atom": 0.52, "unenhanced_sommerfeld_coefficient_mJ_per_K2_per_mol_of_atoms": 1.22, "density_g_per_cm3": 5.29, "volume_Å3_per_atom": 26.31, "magnetic_order": "none", "dimensions_of_bonding": 3, "is_polar": false, "nearest_neighbours_Å": {"Zn–Zn": 2.71, "Zn–In": 2.77, "Sr–Zn": 3.2}, "neighbours": {"Sr1": "8 Zn (2 at 3.38, 4 at 3.46 and 2 at 3.66 Å) and 4 In at 3.67 Å", "Sr2": "8 Zn at 3.20 to 3.63 Å, 4 In (2 at 3.38, 1 at 3.40 and 1 at 3.44 Å) and 1 Sr at 3.89 Å", "Zn1": "1 Zn at 2.76 Å, 3 In (2 at 2.77 and 1 at 3.23 Å) and 6 Sr at 3.28 to 3.66 Å", "Zn2": "2 Zn at 2.71 Å, 1 In at 2.77 Å and 6 Sr at 3.20 to 3.46 Å", "In": "4 Zn (3 at 2.77 and 1 at 3.23 Å) and 6 Sr at 3.38 to 3.67 Å"}, "lowest_mixture_of_other_formulas": [{"formula": "SrIn", "space_group": "Fdd2", "share_of_atoms": 0.444, "formation_energy_eV_per_atom": -0.564, "structure_is_from": "the Materials Project"}, {"formula": "SrZn5", "space_group": "Pnma", "share_of_atoms": 0.444, "formation_energy_eV_per_atom": -0.26, "structure_is_from": "the Materials Project"}, {"formula": "SrZn2", "space_group": "Imma", "share_of_atoms": 0.111, "formation_energy_eV_per_atom": -0.246, "structure_is_from": "the Materials Project"}], "energy_above_that_mixture_meV_per_atom": 28}, "structure": {"cell": {"a": 11.628, "b": 4.729, "c": 9.135, "beta": 109.48}, "sites": [["Sr", "2a", 0, 0, 0], ["Sr", "4i", 0.357, 0, 0.3133], ["Zn", "4i", 0.0842, 0, 0.4236], ["Zn", "4i", 0.2722, 0, 0.9424], ["In", "4i", 0.3505, 0, 0.6869]], "relaxed_in": "r²SCAN", "before_relaxation": {"source": "a calculated one from the Alexandria database", "space_group": "C2/m", "cell": {"a": 11.717, "b": 4.785, "c": 9.215, "beta": 110.36}, "sites": [["Sr", "2a", 0, 0, 0], ["Sr", "4i", 0.3563, 0, 0.3135], ["Zn", "4i", 0.0816, 0, 0.422], ["Zn", "4i", 0.2724, 0, 0.9418], ["In", "4i", 0.351, 0, 0.6861]]}}, "notes_on_the_results": {"notes": ["DFT reaches this structure both by itself and after a learned potential has taken the relaxation's first steps. No distortion of lower symmetry was looked for, except any that an order of spins or orbitals brings, so the crystal may be unstable against one.", "No lower state came from starting with parallel spins."]}, "run_times": {"relaxation_and_ground_state": ["The learned potential PET-MAD, first guess at the structure, which DFT may not use (9 atoms): 9 s on 4 vCPUs (AMD EPYC).", "r²SCAN single point, 3 runs (9 atoms): from 12 s (36 k-points, spin-polarised) to 16 s (48 k-points, spin-polarised) on 4 vCPUs (AMD EPYC), summing to 40 s.", "r²SCAN single point, 3 runs (9 atoms): from 8 s (162 k-points, spin-polarised, light settings) to 14 s (450 k-points) on 16 vCPUs (AMD EPYC), summing to 34 s.", "r²SCAN relaxation, 3 runs (9 atoms): from 10 s (72 k-points, 4 steps) to 22 s (450 k-points, 5 steps) on 16 vCPUs (AMD EPYC), summing to 54 s.", "r²SCAN single point with band energies (9 atoms, 240 k-points, bands at 282 k-points): 20 s on 16 vCPUs (AMD EPYC).", "Together these used 32 vCPU-minutes."]}}